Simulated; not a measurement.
{"title": "the dangling bond of (*Si)₃Si• taking Cl from CH₃Cl, on Si(111), with one H on each top Si atom", "sort": "a dangling bond's halogenation", "process": "chemical etching, by neutral molecules or atoms in a vacuum, with no ions, light or solvent", "equation": "(*Si)₃Si• + CH₃Cl(g) → (*Si)₃SiCl + CH₃(g)", "notation": "A star marks an atom that is bound to the rest of the solid, a dot a dangling bond, and (g) one molecule or atom in the gas.", "surface": "Si(111), with one H on each top Si atom. On the reacting Si atom, H was taken off, which leaves a dangling bond.", "molecules": ["CH₃Cl, chloromethane"], "series": [{"series": "A dangling bond takes a halogen from a molecule (the surface: Si(111), with one H on each top Si atom; the site: 1; the atom's end groups: none; the atom's bonds to the solid: 3)", "what_changes": "the etchant", "here": "CH₃Cl"}, {"series": "A dangling bond takes a halogen from a molecule (the etchant: CH₃Cl; the atom's end groups: none; the atom's bonds to the solid: 3)", "what_changes": "the surface and its site", "here": "Si(111), with one H on each top Si atom; site 1; (*Si)₃Si"}], "method": {"slab": "The slab was cut from the bulk crystal, with 3 bilayers and an H-capped back. The lowest bilayer and its H are held. For this record DFT relaxed all but the 27 held atoms of the slab's 71 (Si₅₄H₁₇), in a periodic cell of 11.53 by 11.53 Å at 120° (1.15 nm²) that is 27.5 Å high. The cell's sides and the held atoms' places were set beforehand, with our DFT code, another plane-wave PAW code.", "dft": "Plane-wave PAW DFT in VASP 6.6.1, with a cutoff of 500 eV, a 2×2 mesh of k-points shifted from Γ by 0.5 and 0.5 of a step, Gaussian smearing of 0.01 eV and a dipole correction. Each gas is one molecule in a box, at the same cutoff. The PAW datasets are VASP's C_GW_new, Cl_h, H_GW and Si, whose projectors are applied in real space on slabs. Structures were converged on r²SCAN+rVV10's own forces, to 0.03 eV/Å unless a doubt says otherwise, by our optimiser, in which a learned potential only chooses the next point. Each energy is then a single point from a fresh start, with its total moment held at a whole number. Where a closed shell on a slab had orbitals that polarise easily, or a narrow gap, a start with opposed moments was tried too, and a triplet if that won, if the gap was narrow or, in r²SCAN+rVV10, if one atom had filled and empty levels close together. A molecule with a small gap was tried at other total moments. Other methods began from r²SCAN+rVV10's moments, and on a slab kept an open shell's total. The lowest state is given, and that search can miss a lower one. The values in HSE06-D3(BJ), rev-vdW-DF2 and RPBE are such single points on r²SCAN+rVV10's structures, and not those methods' own minima or saddles. RPBE has no dispersion term, so can put a state that dispersion binds, as it does a large adsorbed molecule, far too high. Short launches in RPBE start each run, seed its spins, and print the charges of r²SCAN+rVV10's orbitals, which they then hold still. Their energies and forces, of which VASP can warn, aren't used. HSE06's exact exchange is on VASP's coarser grid (PRECFOCK = Fast), which by an estimate puts about 1% of such cases off by 0.02 to 0.05 eV, or over 10% of a small value.", "search": "Paths were searched with the potential PET-MAD (PET-MAD-S 1.6, learned from r²SCAN without spin), with D3(BJ) added. From 1 choice of reacting atoms it relaxed 112 poses with the bonds half made, tried to climb from 17 of them to saddles, and drove the bonds from 26 other starts, and found 7 paths, repeats included. One of the lowest paths was then tried in DFT. Each saddle has a negative curvature in DFT, and was followed down on both sides. A lower path, or another reaction altogether, may exist. Any barrier between the gas and the path's start wasn't searched for in DFT. Beside those counts, a second search from 40 new starts, with another learned potential, offered DFT one further path. The path that is given came from it. The lowest product was also sought by a second search, from new starts.", "clusters": "A value “on a cluster” is the slab's in HSE06-D3(BJ), plus the named method's less HSE06-D3(BJ)'s on CH12ClSi4, which is cut from each structure around the reacting atoms, with H on its 9 cut bonds. A gas is its own cluster. Those runs are PySCF's, all-electron and scalar-relativistic (X2C), with density fitting and no counterpoise correction. The functionals are in x2c-TZVPPall with added diffuse functions, and the VV10 and rVV10 terms are evaluated on densities that were converged without them. CCSD(T) is on restricted Hartree–Fock orbitals in x2c-TZVPPall, with a frozen core, and without the empty natural orbitals that MP2 and HSE06 hardly fill. MP2 adds those orbitals and the step to x2c-QZVPPall with diffuse functions, without extrapolating. Whatever the cluster leaves out, such as most of a molecule's binding by dispersion, stays the hybrid's. As a test of the cut, the change from r²SCAN+rVV10 to HSE06-D3(BJ) in the barrier differs by 0.06 eV between cluster and slab, or 23% of that value. In six steps of deposition, ωB97M-V's values on a cluster lay a mean 0.07 eV (6%) from its values on the whole slab in our DFT code, mostly binding more, and 0.19 eV (25%) for one adsorption.", "zero_point_terms": "They are harmonic, from the vibrations of 9 atoms at and around the reacting bonds, with all the others held. DFT's are from central differences of 0.03 Å, which soften the turning of an X–H, so that a free H₂'s or HF's reads up to about 200i cm⁻¹. "}, "known_errors": ["For five abstractions of H from silanes and germane by H or Br atoms in the gas, whose measured activation energies are 0.03 to 0.22 eV, r²SCAN+rVV10 and HSE06-D3(BJ) gave no barrier, and CCSD(T) on r²SCAN+rVV10's paths was 67% too low, so all missed our mark. These checks, and any counts of repeated searches, are from calculations in our DFT code, another code. The quickest 26 of 28 steps that were searched afresh in both codes had the same sort of outcome, though in one a search found only a part of the path. Their r²SCAN+rVV10 barriers and other energies differed by a mean 0.018 eV (under 2%), and by at most 0.05 eV but for two reaction energies (0.13 and 0.28 eV), whose searches probably found different products. The other 2 weren't compared.", "In a random 44 steps with a whole barrier, a harder search from another seed moved that by a mean 0.04 eV (3%), and lowered no highest saddle by over 0.05 eV, but in two it found only a barrier 0.3 or 0.5 eV (5 or 48%) higher. Of eight with a partial or stray path, it lowered one by 1.05 eV (75% of those barriers' mean). Of 11 with no barrier, it gave a saddle in one. ", "Energies are electronic ones, extrapolated to no smearing, with no zero-point, thermal or entropy terms and no spin–orbit coupling. They hold for this slab and coverage, and the slab's size wasn't varied for this case."], "doubts": ["Semilocal DFT spreads an unpaired electron too widely, which usually lowers a radical's barriers, and can remove them."], "reacting_bonds": {"mechanism_searched": "The reacting Si atom takes Cl from the molecule, whose rest leaves as a radical. Its taking H instead wasn't searched, and may be easier.", "site_and_mechanism": "directly", "bonds_to_form": ["Si46–Cl76"], "bonds_to_break": ["Cl76–C72"]}, "outcome": "One saddle was found on the path.", "values": [{"quantity": "barrier", "definition": "The energy of the saddle less that of the path's start.", "eV": {"r²SCAN+rVV10": 0.25, "CCSD(T) on a cluster": 0.55, "HSE06-D3(BJ)": 0.44, "rev-vdW-DF2": 0.22, "RPBE": 0.22, "ωB97M-V on a cluster": 0.58}, "agreement": "The slab's 3 methods with dispersion span 0.22 eV, or 88% of r²SCAN+rVV10's value.", "zero_point_term_to_add_eV": {"r²SCAN+rVV10": -0.06}}, {"quantity": "saddle's energy from the gas", "definition": "The energy of the saddle less that of the reactants apart. It's negative where the saddle lies below the gas's level.", "eV": {"r²SCAN+rVV10": 0.04, "CCSD(T) on a cluster": 0.33, "HSE06-D3(BJ)": 0.19, "rev-vdW-DF2": -0.01, "RPBE": 0.36, "ωB97M-V on a cluster": 0.34}, "agreement": "The slab's 3 methods with dispersion lie on both sides of zero, and span 0.20 eV. RPBE, without dispersion, has the same sign as r²SCAN+rVV10.", "zero_point_term_to_add_eV": {"r²SCAN+rVV10": -0.05}}, {"quantity": "reverse barrier", "definition": "The energy of the saddle less that of the path's end.", "eV": {"r²SCAN+rVV10": 0.73, "CCSD(T) on a cluster": 0.96, "HSE06-D3(BJ)": 0.74, "rev-vdW-DF2": 0.47, "RPBE": 0.62, "ωB97M-V on a cluster": 0.97}, "agreement": "The slab's 3 methods with dispersion span 0.27 eV, or 37% of r²SCAN+rVV10's value.", "zero_point_term_to_add_eV": {"r²SCAN+rVV10": 0.1}}, {"quantity": "largest rise", "definition": "Each method's own largest rise from one state to a later one, between the reactants and the products, among the states that it calculated. In r²SCAN+rVV10 it's from the path's start to the saddle.", "eV": {"r²SCAN+rVV10": 0.25, "CCSD(T) on a cluster": 0.55, "HSE06-D3(BJ)": 0.44, "rev-vdW-DF2": 0.22, "RPBE": 0.36, "ωB97M-V on a cluster": 0.58}, "agreement": "The slab's 3 methods with dispersion span 0.22 eV, or 88% of r²SCAN+rVV10's value.", "zero_point_term_to_add_eV": {"r²SCAN+rVV10": -0.06}}, {"quantity": "adsorption energy", "definition": "The energy of the path's start less that of the reactants apart. It's negative where the gas binds, before it reacts. Only places near the reacting sites were searched.", "eV": {"r²SCAN+rVV10": -0.21, "CCSD(T) on a cluster": -0.22, "HSE06-D3(BJ)": -0.26, "rev-vdW-DF2": -0.23, "RPBE": 0.14, "ωB97M-V on a cluster": -0.23}, "agreement": "The slab's 3 methods with dispersion agree on the sign, and span 0.05 eV, or 24% of r²SCAN+rVV10's value. RPBE, without dispersion, has the opposite sign to r²SCAN+rVV10.", "zero_point_term_to_add_eV": {"r²SCAN+rVV10": 0.01}}, {"quantity": "reaction energy", "definition": "The energy of the products apart less that of the reactants apart. It's negative where the step releases energy. The surface after was relaxed from this path's end, and may not be in its lowest form.", "eV": {"r²SCAN+rVV10": -0.64, "CCSD(T) on a cluster": -0.59, "HSE06-D3(BJ)": -0.5, "rev-vdW-DF2": -0.44, "RPBE": -0.28, "ωB97M-V on a cluster": -0.59}, "agreement": "The slab's 3 methods with dispersion agree on the sign, and span 0.20 eV, or 31% of r²SCAN+rVV10's value. RPBE, without dispersion, has the same sign as r²SCAN+rVV10.", "zero_point_term_to_add_eV": {"r²SCAN+rVV10": -0.17}}, {"quantity": "reaction energy before anything leaves", "definition": "The energy of the path's end less that of the reactants apart.", "eV": {"r²SCAN+rVV10": -0.69, "CCSD(T) on a cluster": -0.63, "HSE06-D3(BJ)": -0.55, "rev-vdW-DF2": -0.49, "RPBE": -0.26, "ωB97M-V on a cluster": -0.63}, "agreement": "The slab's 3 methods with dispersion agree on the sign, and span 0.20 eV, or 29% of r²SCAN+rVV10's value. RPBE, without dispersion, has the same sign as r²SCAN+rVV10.", "zero_point_term_to_add_eV": {"r²SCAN+rVV10": -0.15}}, {"quantity": "desorption energy of what leaves", "definition": "The energy of the products apart less that of the path's end. It includes the surface's relaxation afterwards, and no barrier to it was searched for.", "eV": {"r²SCAN+rVV10": 0.04, "CCSD(T) on a cluster": 0.04, "HSE06-D3(BJ)": 0.05, "rev-vdW-DF2": 0.05, "RPBE": -0.02, "ωB97M-V on a cluster": 0.04}, "agreement": "The slab's 3 methods with dispersion agree on the sign, and span 0.01 eV.", "zero_point_term_to_add_eV": {"r²SCAN+rVV10": -0.02}}], "rate_constants": {"about": "log₁₀ of rates in s⁻¹ over one saddle at one site, by harmonic transition-state theory. Each takes its method's energies, and r²SCAN+rVV10's quantum vibrations of the atoms that the zero-point terms cover, with those under 50 cm⁻¹ raised to that. The spread is that of the methods with dispersion. It isn't the whole error, since tunnelling, other paths, anharmonic motion and the other atoms' entropy are left out. None is given where a barrier is too low for the theory, or from a molecule that the method binds by under 3kT. They haven't been checked against measurements, and aren't rates of growth or etching.", "tables": [{"of": "From the gas over the saddle. It's for a free site and an ideal gas at 1 Torr, and holds while adsorbed molecules mostly desorb again. None is given where they would mostly fill the site.", "rates": [{"celsius": 25, "log10_per_second": {"r²SCAN+rVV10": 2.6, "CCSD(T) on a cluster": -2.3, "HSE06-D3(BJ)": 0.1, "rev-vdW-DF2": 3.5, "RPBE": -2.8, "ωB97M-V on a cluster": -2.5}, "spread_in_decades": 6.0}, {"celsius": 250, "log10_per_second": {"r²SCAN+rVV10": 3.0, "CCSD(T) on a cluster": 0.3, "HSE06-D3(BJ)": 1.6, "rev-vdW-DF2": 3.5, "RPBE": -0.1, "ωB97M-V on a cluster": 0.1}, "spread_in_decades": 3.4}, {"celsius": 600, "log10_per_second": {"r²SCAN+rVV10": 3.5, "CCSD(T) on a cluster": 1.9, "HSE06-D3(BJ)": 2.7, "rev-vdW-DF2": 3.8, "RPBE": 1.7, "ωB97M-V on a cluster": 1.8}, "spread_in_decades": 2.0}]}, {"of": "From the path's start over the saddle. The molecule can desorb instead, so this doesn't rank gases by how readily they react.", "rates": [{"celsius": 25, "log10_per_second": {"r²SCAN+rVV10": 8.9, "CCSD(T) on a cluster": 3.8, "HSE06-D3(BJ)": 5.6, "rev-vdW-DF2": 9.5, "RPBE": null, "ωB97M-V on a cluster": 3.4}, "spread_in_decades": 6.1}, {"celsius": 250, "log10_per_second": {"r²SCAN+rVV10": 10.4, "CCSD(T) on a cluster": 7.5, "HSE06-D3(BJ)": 8.5, "rev-vdW-DF2": 10.7, "RPBE": null, "ωB97M-V on a cluster": 7.3}, "spread_in_decades": 3.4}, {"celsius": 600, "log10_per_second": {"r²SCAN+rVV10": null, "CCSD(T) on a cluster": null, "HSE06-D3(BJ)": 10.1, "rev-vdW-DF2": null, "RPBE": null, "ωB97M-V on a cluster": null}}]}]}, "notes": ["A separate search over sites and conformers found no product of this equation alone that lies more than 0.05 eV below this path's."], "states": {"about": "All of these are r²SCAN+rVV10's, unless a key names another method. An atom's number is its place in the cell, and a bonded neighbour is any atom within about 1.3 times the sum of the covalent radii, which at a saddle can be a mere contact. Energies count from the surface before the step, with any arriving gas far away. An imaginary wavenumber is from DFT's curvature along a direction that the optimiser's model gave, so its size is roughly a lower limit. Stiff vibrations are the harmonic ones above 1300 cm⁻¹, of the atoms around the reacting bonds alone. An atom's moment is that within its Voronoi cell. A slab's gap and edges are those of the whole thin slab at its k-points, surface states and underside included, so they aren't the material's own. Those points omit Γ, so they can overstate even the slab's gap, and serve only to compare states. Where a molecule has no bound empty level, its LUMO is a state of its box. The dipole is the whole cell's, and is positive where its positive end is on top. Bader's charges are left out where their basins were doubtful, and on a slab with covalent bonds between like atoms, where their signs can mislead. Hirshfeld's are on another scale, and are usually several times smaller. ", "in_order": [{"state": "the surface before the step", "is": "a minimum", "bonded_neighbours_Å": {"Si46": "Si45 2.33, Si37 2.33, Si43 2.33"}, "hirshfeld_charges_e": {"Si46": 0.02}, "moments_muB": {"cell": 1.0, "Si46": 0.67}, "gap_eV": {"r²SCAN+rVV10": 1.1, "HSE06-D3(BJ)": 1.49}, "band_edges_from_the_vacuum_eV": {"r²SCAN+rVV10": {"highest_filled": -5.06, "lowest_empty": -3.96}, "HSE06-D3(BJ)": {"highest_filled": -5.3, "lowest_empty": -3.8}}, "dipole_e_Å": -0.01}, {"state": "the arriving gas", "is": "a molecule of CH₃Cl", "lengths_Å": {"Cl76–C72": 1.78}, "stiff_vibrations_per_cm": [1367, 1470, 1471, 3061, 3165, 3166], "bonded_neighbours_Å": {"C72": "H73 1.09, H74 1.09, H75 1.09, Cl76 1.78", "Cl76": "C72 1.78"}, "hirshfeld_charges_e": {"C72": -0.07, "Cl76": -0.09}, "homo_lumo_gap_eV": {"r²SCAN+rVV10": 7.01, "HSE06-D3(BJ)": 7.53}}, {"state": "the path's start", "is": "a minimum", "energy_eV": -0.21, "lengths_Å": {"Si46–Cl76": 3.49, "Cl76–C72": 1.79}, "stiff_vibrations_per_cm": [1358, 1461, 1463, 3054, 3154, 3165], "bonded_neighbours_Å": {"Si46": "Si43 2.33, Si45 2.33, Si37 2.33", "C72": "H74 1.09, H75 1.09, H73 1.09, Cl76 1.79", "Cl76": "C72 1.79"}, "hirshfeld_charges_e": {"Si46": 0.02, "C72": -0.07, "Cl76": -0.04}, "moments_muB": {"cell": 1.0, "Si46": 0.64}, "gap_eV": {"r²SCAN+rVV10": 1.16, "HSE06-D3(BJ)": 1.51}, "dipole_e_Å": 0.19}, {"state": "the saddle", "is": "a saddle", "energy_eV": 0.04, "lengths_Å": {"Si46–Cl76": 2.45, "Cl76–C72": 2.02}, "angles_deg": {"C72–Cl76–Si46": 173}, "imaginary_wavenumber_per_cm": 316, "stiff_vibrations_per_cm": [1427, 1430, 3080, 3225, 3228], "bonded_neighbours_Å": {"Si46": "Si45 2.33, Si37 2.33, Si43 2.33, Cl76 2.45", "C72": "H74 1.08, H73 1.08, H75 1.08, Cl76 2.02", "Cl76": "C72 2.02, Si46 2.45"}, "hirshfeld_charges_e": {"Si46": 0.04, "C72": -0.08, "Cl76": -0.05}, "moments_muB": {"cell": 1.0, "Si46": 0.39, "C72": 0.29}, "gap_eV": {"r²SCAN+rVV10": 1.08, "HSE06-D3(BJ)": 1.36}, "dipole_e_Å": 0.26}, {"state": "the path's end", "is": "a minimum", "energy_eV": -0.69, "lengths_Å": {"Si46–Cl76": 2.09, "Cl76–C72": 3.38}, "stiff_vibrations_per_cm": [1390, 1392, 3103, 3286, 3290], "bonded_neighbours_Å": {"Si46": "Cl76 2.09, Si45 2.34, Si37 2.34, Si43 2.35", "C72": "H75 1.08, H74 1.08, H73 1.08", "Cl76": "Si46 2.09"}, "hirshfeld_charges_e": {"Si46": 0.09, "C72": -0.12, "Cl76": -0.09}, "moments_muB": {"cell": 1.0, "C72": 0.73}, "gap_eV": {"r²SCAN+rVV10": 1.42, "HSE06-D3(BJ)": 1.85}, "dipole_e_Å": -0.12}, {"state": "the surface after the step", "is": "a minimum", "lengths_Å": {"Si46–Cl76": 2.09}, "bonded_neighbours_Å": {"Si46": "Cl76 2.09, Si45 2.34, Si37 2.34, Si43 2.35", "Cl76": "Si46 2.09"}, "hirshfeld_charges_e": {"Si46": 0.09, "Cl76": -0.1}, "gap_eV": {"r²SCAN+rVV10": 1.42, "HSE06-D3(BJ)": 1.85}, "band_edges_from_the_vacuum_eV": {"r²SCAN+rVV10": {"highest_filled": -5.25, "lowest_empty": -3.83}, "HSE06-D3(BJ)": {"highest_filled": -5.5, "lowest_empty": -3.65}}, "dipole_e_Å": -0.13}, {"state": "the leaving gas", "is": "a molecule of CH₃", "stiff_vibrations_per_cm": [1394, 1396, 3105, 3289, 3291], "bonded_neighbours_Å": {"C72": "H75 1.08, H74 1.08, H73 1.08"}, "hirshfeld_charges_e": {"C72": -0.12}, "moments_muB": {"molecule": 1.0, "C72": 0.74}, "homo_lumo_gap_eV": {"r²SCAN+rVV10": 3.83, "HSE06-D3(BJ)": 4.4}}]}, "structures": {"about": "Positions in Å of the reacting groups and the atoms that hold them, with the vacuum along +z. The minima and saddles are r²SCAN+rVV10's. The slab is periodic in its plane, so two bonded atoms may be printed a cell apart.", "the path's start": "Si37 5.77 5.55 13.78; Si43 1.92 5.55 13.76; Si45 3.85 2.21 13.78; Si46 3.84 4.44 14.45; C72 6.64 2.90 18.32; H73 7.14 2.28 17.58; H74 7.29 3.71 18.64; H75 6.32 2.31 19.18; Cl76 5.19 3.62 17.56", "the saddle": "Si37 5.77 5.55 13.76; Si43 1.92 5.55 13.77; Si45 3.85 2.21 13.76; Si46 3.85 4.44 14.45; C72 4.50 4.47 18.86; H73 5.38 3.85 18.95; H74 4.68 5.52 19.08; H75 3.62 4.06 19.33; Cl76 4.08 4.45 16.89", "the path's end": "Si37 5.78 5.55 13.76; Si43 1.92 5.55 13.76; Si45 3.85 2.21 13.75; Si46 3.85 4.43 14.49; C72 3.92 3.89 19.91; H73 4.78 3.25 19.76; H74 4.05 4.96 19.91; H75 2.94 3.46 20.03; Cl76 3.86 4.42 16.57"}, "run_times": ["search for the step's paths with the learned potential PET-MAD and D3(BJ) (76 atoms): 3,062 s on 16 vCPUs (AMD EPYC).", "starts for a second search with the learned potential PET-MAD and D3(BJ) (76 atoms): 296 s on 8 vCPUs (AMD EPYC).", "searches for saddles and their ends with a learned potential, and not DFT (76 atoms): 40 s on one shared H100.", "single points on a second search's paths with the learned potential PET-MAD and D3(BJ) (76 atoms): 49 s on 4 vCPUs (AMD EPYC).", "search for the lowest product with the learned potential PET-MAD and D3(BJ) (76 atoms): 126 s on 16 vCPUs (AMD EPYC).", "first guesses at the step's saddles with the learned potential PET-MAD and D3(BJ) (76 atoms): 352 s on 16 vCPUs (AMD EPYC).", "relaxations with a learned potential, and not DFT (72 atoms): 10 s on one shared H100.", "checks of the proposed structures with the learned potential PET-MAD and D3(BJ) (76 atoms): 28 s on 8 vCPUs (AMD EPYC).", "single points of a molecule or a capped cluster in HSE06-D3(BJ), ωB97M-V, r²SCAN+rVV10, in a triple-zeta basis, in PySCF, 7 runs (4 to 18 atoms): 18 to 318 s each on 8 vCPUs (AMD EPYC, Intel Xeon).", "CCSD(T) of a molecule or a capped cluster in a triple-zeta basis, with MP2 in a quadruple-zeta one, in PySCF, 4 runs (13 to 18 atoms): 168 to 1,082 s each on 16 vCPUs (AMD EPYC, Intel Xeon).", "CCSD(T) of a molecule or a capped cluster in a triple-zeta basis, with MP2 in a quadruple-zeta one, in PySCF, 3 runs (4 to 14 atoms): 11 to 84 s each on 8 vCPUs (Intel Xeon)."]}